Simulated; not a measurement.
{"formula": "LiZnVF6", "space_group": "P321", "property": "refractive index and optical absorption", "method": {"name": "r²SCAN+U by independent particles, moved to HSE06's gap, without excitons, local fields, phonons or spin–orbit coupling", "program": "dft", "known_error": "We have no test on magnets, and in our tests on 54 other crystals with direct gaps over 1.2 eV, it missed the refractive index measured below the gap by 3% on average."}, "notes": ["In a magnet one shift for all transitions is crude, and those within an ion's own shell, which colour many such crystals, are missing.", "The onsets share the error of HSE06's gap. In our tests on 44 magnetic insulators of 3d metals, HSE06 missed the measured gap, mostly an edge of absorption, by 0.7 eV on average, and was usually too wide.", "Coordinates of k are in the reciprocal axes of the conventional cell.", "The remaining notes are on the crystal's structure and ground state.", "In our tests on five chlorides and bromides, the gap in r²SCAN with a U was up to 1.5 eV too narrow. We have tested no fluoride, whose gap may be several eV too narrow.", "r²SCAN+U can choose the wrong magnetic order, or give one to a crystal that really has none."], "caution": "The crystal's structure or ground state is in some doubt; see the notes after the results.", "values": {"refractive_index_at_long_wavelengths": 1.53, "electronic_permittivity": 2.34, "refractive_index_at_589_nm": 1.54, "birefringence_at_long_wavelengths": 0.008, "birefringence_at_589_nm": 0.007, "abbe_number": 67, "onset_of_direct_absorption_at_1_per_μm_eV": 3.74, "onset_above_band_gap_eV": 0.05, "onset_of_direct_absorption_at_10_per_μm_eV": 7.2, "direct_absorption_at_589_nm_per_μm": 0, "efficiency_of_an_ideal_solar_cell_0.5_μm_thick_by_direct_absorption_percent": 0.3}, "structure": {"cell": {"a": 8.582, "c": 4.514}, "sites": [["Li", "1a", 0, 0, 0], ["Li", "2d", "1/3", "2/3", 0.4905], ["Zn", "3e", 0.3528, 0, 0], ["V", "3f", 0.6838, 0, 0.5], ["F", "6g", 0.1083, 0.5722, 0.7332], ["F", "6g", 0.1118, 0.2234, 0.7602], ["F", "6g", 0.2147, 0.4396, 0.2652]], "relaxed_in": "r²SCAN+U (U = 1 eV on V)", "starting_structure": "a guess, made by putting other elements into another crystal's structure, and relaxing or resizing it with learned potentials"}, "ground_state": {"method": "r²SCAN+U", "program": "dft", "energy_above_hull_meV_per_atom": 0, "magnetic_order": "ferromagnetic", "kind_of_order_is_decided_in_this_method": false}, "notes_on_the_results": {"notes": ["Every transition is moved up by 1.83 eV, which makes the least direct gap 3.70 eV, as in HSE06. That is also its band gap, to within 0.02 eV.", "The transition across r²SCAN+U's least direct gap, at a point near k = (0, 0.15, 0.07), is forbidden or nearly so: its Kane energy 2|p|²/m is under 0.01 eV. No transition at that point up to 3.0 eV higher has a mean Kane energy of 1 eV.", "Some polarisation reaches 1 per μm at 3.70 eV, and each has done so by 3.85 eV. But they don't all reach it at once until 6.28 eV. By axis, it is first reached at 3.84 eV across c and 3.70 eV along c.", "Up to 11 eV, the mean ε₂, smoothed by 0.1 eV, has peaks of 1.5 at 9.1 eV and 2.4 at 10.4 eV.", "The remaining notes are on the crystal's structure and ground state.", "The magnetic order is undecided, since the lowest states are too close to rank with confidence."]}, "run_times": {"this_property": ["HSE06 single point with band energies (27 atoms, 36 k-points, bands at 4 k-points, spin-polarised): 6.7 min on 16 vCPUs (Intel Xeon).", "r²SCAN+U single point with independent-particle optics (27 atoms, 288 k-points, 192 bands, k·p interpolation between the k-points, spin-polarised): 69 s on 16 vCPUs (AMD EPYC).", "r²SCAN+U single point with independent-particle optics (27 atoms, 288 k-points, 1 k-point for the optics, 51 empty bands, spin-polarised): 69 s on 16 vCPUs (AMD EPYC).", "Together these used 2.4 vCPU-hours."]}}